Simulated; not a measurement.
{"formula": "Sr2Zn2In3", "space_group": "Cmcm", "property": "orbital make-up of the electronic states", "method": {"name": "r²SCAN, with Löwdin's projections of the states", "program": "our DFT code", "known_error": "In our tests on 61 crystals, our DFT code and VASP agreed within 0.05 eV on a centre and 1 point on a share nine times in ten, but another choice of orbitals often changes a share by 10 to 60% of itself, and typically moves a centre by 0.1 eV, or by 0.3 for an early metal's d and 0.7 for a metal's p."}, "notes": ["Our DFT code projects the states on free atoms' orbitals, made orthogonal by Löwdin's method, and our own script averages over energy, so counts and shares are approximate.", "A shell's centre is the mean energy of the middle 80% of its filled states, over all its element's atoms, and its marks are the means around their 10% and 90% points. Its count includes its share of the bonds, so a formally empty shell has one too.", "In our tests against measurement (in arXiv:1505.05245 and arXiv:2007.11150), r²SCAN put the d states of Zn and Cd 1.6 to 3.2 eV too high.", "Energies are from the Fermi level, and states are counted down to −17 eV. A shell may have gaps between its marks, so its centre is a mean and needn't be a level. Weight in a distant band can pull a mark far out, and the centre too.", "Densities of states are of both spins, and are converged to about 5%, except beside narrow peaks and in dips. Those at the Fermi level are averaged over about 0.1 eV, so beside a steep edge they take in its tail.", "The rest of the states lies in shells that aren't named, such as most elements' outer s, or in no orbital, as between the atoms. Most metals' empty p shells aren't projected on, so their neighbours' counts and shares take in part of that weight.", "The empty d shell of Sr is projected on for the shares, and not for the counts.", "The d shell of Sr is wide enough to take in part of the neighbours' states, so its weight at the Fermi level can be too high.", "These states are calculated without spin–orbit coupling, which would split In 5p."], "structure": {"cell": {"a": 4.758, "b": 20.774, "c": 7.697}, "sites": [["Sr", "4c", 0, 0.0539, 0.25], ["Sr", "4c", 0, 0.8348, 0.25], ["Zn", "8f", 0, 0.3181, 0.5769], ["In", "4c", 0, 0.2227, 0.25], ["In", "8f", 0, 0.4367, 0.0695]], "relaxed_in": "r²SCAN", "starting_structure": "a calculated one from the Alexandria database"}, "values": {"filled_shells": {"Zn 3d": {"electrons_per_atom": 10.0, "centre_eV": -7.28, "lower_mark_eV": -7.5, "upper_mark_eV": -7.0}, "In 5s": {"electrons_per_atom": 1.4, "centre_eV": -5.47, "lower_mark_eV": -7.6, "upper_mark_eV": -2.1}, "In 5p": {"electrons_per_atom": 3.0, "centre_eV": -1.79, "lower_mark_eV": -5.4, "upper_mark_eV": -0.2}}, "states_at_the_fermi_level_per_eV_per_atom": 0.53, "mean_states_per_eV_per_atom_in_ranges_from_the_fermi_level": {"−1.5 to 0 eV": 0.55, "−0.3 to 0 eV": 0.69, "0 to 0.3 eV": 0.42, "0 to 1.5 eV": 0.34}, "shares_at_the_fermi_level_percent": {"In 5p": 58, "Sr 4d": 32, "In 5s": 2, "the rest": 7}, "states_at_the_fermi_level_per_eV_per_atom_of_its_element": {"Sr 4d": 0.61, "Zn 3d": 0.009, "In 5s": 0.022, "In 5p": 0.72}}, "ground_state": {"method": "r²SCAN", "program": "our DFT code", "energy_above_hull_meV_per_atom": 110, "magnetic_order": "none"}, "notes_on_the_results": {"notes": ["Within 1.5 eV of the Fermi level the density of states, per eV and atom and averaged over about 0.1 eV, is highest (0.74) at −0.25 eV. It stays above half of that from −1.28 to +0.42 eV. Within 1.5 eV of the Fermi level it is lowest (0.21) at +0.80 eV."]}, "run_times": {"this_property": ["Our DFT code, r²SCAN single point with density of states, 2 runs (14 atoms, 320 k-points, 1,764-point k-mesh for the density of states): 2.0 to 2.2 min each on 16 vCPUs (Intel Xeon).", "Of these, the runs added for the analysis of the shells (methods run: r²SCAN) used 35 vCPU-minutes.", "Of these, the runs added for the analysis of the Fermi level (methods run: r²SCAN) used 32 vCPU-minutes.", "A calculation may also rest on runs that weren't added for it."]}}